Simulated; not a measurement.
{"material": "amorphous SiO₂/largely crystalline HfO₂ with an oxide layer of 75% Sn and 25% Ga", "family": "dipole layers between amorphous silica and largely crystalline hafnia", "design": {"dopant": "Sn", "codopant": "Ga", "share": 25}, "added_cations_1e14_per_cm2": {"Ga": 1.81, "Sn": 5.44}, "method": "Learned potentials made this structure. NEP89 quenched the two films, and PET-MAD relaxed them, and then, with every mass set to 25 u, melted the middle of the stack at 5000 K, held it at 3200 K for 4.5 ps, cooled it to 1400 K in 9 ps and then to 100 K, and relaxed it. r²SCAN at 500 eV (PAW, Γ point, dipole correction) then relaxed it for up to 12 steps, towards 0.12 eV/Å. Atoms tagged 0 stayed where the potentials put them, and those tagged 2 moved as one body. The undoped stacks' and crystalline oxides' values were calculated beforehand in the DFT code, with the same PAW files. A threshold shift is the vacuum step of a blank, which is the same stack with a layer of HfO₂, less this stack's.", "check_against_measurements": "This method missed its check: for six elements, differences between mean shifts were 0.32 V off, where 0.25 was allowed and predicting no change gives 0.44. That supports a large change's direction, and not its size. The other quantities are unchecked. No measured shift was compared for Ga. No measured shift was compared for Sn.", "limits": "There is no silicon channel, gate metal or fixed charge, and the layer was put at the interface by hand. The potentials have no explicit long-range electrostatics. PET-MAD's energies favour large dipoles more than r²SCAN's do, so it probably exaggerates differences between layers. The slab's free faces can set its gap. The melt's height is fixed by an assumed volume for each oxide, which the added thickness mostly repeats.", "note": "This is one small glass. Its step scatters from glass to glass by 0.6 to 1.2 V, depending on the layer, so only the mean of many is a prediction. A state's shares are as the DFT code divides it among the atoms, and another division would give other shares.", "zero_of_the_shifts": "The blank only adds HfO₂ to HfO₂, which should shift nothing, yet its vacuum step lies 0.26 ± 0.05 V from that of the stack with no layer, for an unknown cause. So the zero of these shifts is unsure by about that much, and those from the blank were mostly more negative than the measured ones.", "threshold_shift_of_all_cells_V": {"mean": 0.114, "standard_error": 0.069, "cells": 120, "mean_from_the_stack_with_no_layer": 0.375}, "r2SCAN": {"vacuum_step_hafnia_less_silica_eV": -1.661, "slab_gap_eV": 2.656, "highest_filled_state_shares": {"O": 0.96, "Si": 0.0, "Hf": 0.03, "Sn": 0.01, "Ga": 0.01}, "lowest_empty_state_shares": {"O": 0.59, "Si": 0.02, "Hf": 0.06, "Sn": 0.32, "Ga": 0.01}, "threshold_shift_V": -0.129, "largest_force_left_eV_per_angstrom": 0.115, "dopants": {"Ga": {"effective_coordination_number": 4.38, "oxygen_bond_angstrom": 1.891, "share_of_its_oxygens_on_Si": 0.0, "share_of_its_oxygens_on_Hf": 0.89}, "Sn": {"effective_coordination_number": 4.87, "oxygen_bond_angstrom": 2.022, "share_of_its_oxygens_on_Si": 0.19, "share_of_its_oxygens_on_Hf": 0.62}}, "Si_O_Si_bridges": 46, "oxygens_on_one_Si": 4, "O_O_bonds": 0}, "structure_from_the_learned_potentials": {"cell_angstrom": [10.5, 10.5, 29.0], "elements": "O O Si O Si O Si O O O O Si O Si O O Si O O O O O O Si O O O O Si O O O Si Si Si O O Si O O Si O Si O O Si Si O O Si O Si Si O Si Si O O O O O O O O O O O Si O O Si Si Hf O O Hf O Hf Hf O O O O O O Hf O Hf O O O O O Hf Hf O Hf Hf O O Hf Hf O O Hf Hf Hf O O Hf O Hf O O O O O O Hf Hf O O O Hf O Hf O O O O O O O O O O O O Hf O O O Hf Hf Sn Sn Sn O O Sn O Sn Sn O O O O Ga O O Ga O O O O O O", "tags": "11100011000100101010111111001111011110100100110001010000101110011011010122222211221222221121222212211121121121211122221212121121112111112112112111111111111111111111111", "positions_angstrom": [[7.24, 2.843, 10.379], [3.479, 5.505, 10.044], [0.633, 7.781, 11.153], [10.055, 2.446, 8.972], [4.059, 4.326, 6.022], [10.076, 6.903, 7.814], [3.572, 6.077, 11.536], [5.954, 1.768, 12.38], [9.13, 8.247, 5.935], [6.52, 6.773, 7.777], [8.006, 0.011, 5.867], [4.37, 8.894, 10.7], [5.602, 4.932, 5.956], [1.937, 6.441, 5.714], [1.346, 7.247, 9.772], [5.473, 0.71, 6.605], [6.44, 5.512, 11.891], [7.048, 4.171, 8.009], [7.274, 6.838, 12.245], [9.766, 10.467, 7.72], [8.896, 0.528, 10.238], [5.573, 8.186, 9.898], [3.434, 9.648, 9.593], [3.038, 0.713, 9.435], [4.872, 3.475, 9.351], [0.174, 9.229, 10.613], [3.003, 5.303, 5.176], [2.064, 6.485, 7.34], [9.591, 10.131, 11.382], [8.152, 6.084, 18.046], [2.03, 3.5, 9.428], [4.908, 5.638, 12.314], [3.913, 1.186, 6.449], [8.378, 7.624, 11.375], [6.425, 3.907, 9.468], [4.766, 9.963, 11.871], [7.701, 1.417, 15.343], [9.46, 9.825, 6.23], [6.527, 5.315, 10.281], [7.665, 1.368, 8.062], [1.809, 9.397, 5.972], [8.068, 7.743, 9.778], [6.841, 5.403, 6.954], [6.835, 9.361, 7.981], [8.485, 9.118, 12.01], [0.868, 2.499, 9.954], [6.793, 7.977, 8.836], [0.389, 10.054, 5.446], [3.007, 0.001, 5.739], [4.533, 1.079, 12.016], [3.948, 2.685, 5.73], [3.447, 4.216, 9.076], [1.074, 7.456, 8.175], [0.328, 6.162, 5.409], [9.141, 1.09, 8.736], [9.542, 6.713, 6.287], [0.434, 2.824, 11.492], [3.537, 4.511, 7.503], [3.959, 1.478, 10.545], [3.42, 1.554, 13.107], [9.811, 6.861, 11.443], [3.166, 1.264, 7.894], [1.465, 8.93, 7.535], [8.598, 2.282, 12.645], [3.585, 7.699, 11.448], [2.218, 7.992, 5.21], [10.34, 0.464, 12.542], [7.205, 2.725, 12.008], [8.254, 5.712, 6.174], [1.509, 1.007, 9.867], [6.946, 0.243, 7.111], [10.191, 2.064, 12.745], [9.789, 8.776, 23.386], [2.785, 2.279, 21.818], [8.034, 4.683, 23.813], [8.037, 0.869, 22.298], [9.783, 2.281, 21.815], [4.536, 0.869, 22.301], [2.406, 2.825, 19.749], [8.077, 8.694, 19.777], [2.785, 7.527, 21.801], [1.037, 9.921, 23.818], [9.907, 10.4, 18.735], [8.04, 9.925, 23.819], [9.787, 4.999, 21.998], [6.287, 8.778, 23.39], [6.285, 10.254, 22.009], [1.038, 6.114, 22.281], [4.485, 3.4, 19.782], [8.258, 3.519, 19.921], [4.533, 9.924, 23.824], [0.339, 2.462, 14.187], [9.792, 7.527, 21.798], [2.787, 3.532, 23.399], [6.286, 3.535, 23.394], [8.034, 2.239, 23.77], [9.639, 1.901, 19.508], [9.785, 3.533, 23.397], [9.788, 10.253, 22.003], [2.473, 0.608, 15.94], [3.521, 9.311, 19.976], [6.74, 7.2, 19.318], [4.538, 2.237, 23.774], [4.702, 2.286, 15.871], [6.772, 2.941, 16.199], [1.037, 0.868, 22.297], [9.449, 5.028, 19.332], [0.542, 6.379, 19.893], [1.037, 7.478, 23.757], [10.112, 8.462, 19.767], [1.037, 4.677, 23.815], [7.604, 5.91, 16.16], [10.492, 9.875, 16.173], [1.492, 9.209, 19.704], [6.287, 5.0, 21.993], [8.04, 7.485, 23.752], [6.282, 2.28, 21.814], [2.788, 4.997, 22.001], [4.524, 5.046, 18.478], [8.037, 6.118, 22.279], [1.124, 6.976, 15.658], [4.538, 4.681, 23.815], [5.823, 1.1, 18.304], [2.786, 8.776, 23.389], [0.099, 1.846, 17.263], [8.77, 0.485, 16.684], [1.032, 2.234, 23.771], [5.017, 6.17, 19.988], [8.155, 2.077, 17.877], [2.75, 1.637, 18.207], [6.289, 7.53, 21.8], [1.067, 1.234, 20.153], [0.391, 3.553, 19.619], [5.85, 6.768, 17.33], [10.481, 4.971, 17.427], [3.199, 9.554, 17.931], [4.54, 7.484, 23.752], [3.887, 7.348, 14.81], [6.437, 2.597, 19.581], [2.787, 10.252, 22.005], [6.253, 4.675, 15.409], [4.235, 0.56, 20.277], [4.537, 6.116, 22.28], [1.278, 0.134, 17.787], [4.273, 0.691, 17.082], [4.402, 8.038, 16.581], [1.436, 6.22, 17.904], [3.317, 6.805, 17.763], [7.61, 9.632, 17.371], [0.056, 3.472, 16.016], [7.01, 4.208, 12.627], [2.861, 2.224, 14.85], [2.173, 7.005, 13.975], [7.787, 0.94, 20.169], [5.151, 9.734, 16.063], [2.382, 5.635, 12.553], [2.562, 4.593, 18.615], [6.934, 10.1, 19.014], [6.181, 3.924, 17.998], [1.238, 8.1, 12.64], [10.132, 8.073, 16.05], [5.452, 8.849, 19.297], [8.642, 4.076, 15.852], [8.127, 6.168, 20.336], [8.668, 7.322, 15.344], [2.02, 3.822, 15.663], [0.068, 7.784, 17.881]]}, "structure_after_r2SCAN": {"cell_angstrom": [10.5, 10.5, 29.0], "elements": "O O Si O Si O Si O O O O Si O Si O O Si O O O O O O Si O O O O Si O O O Si Si Si O O Si O O Si O Si O O Si Si O O Si O Si Si O Si Si O O O O O O O O O O O Si O O Si Si Hf O O Hf O Hf Hf O O O O O O Hf O Hf O O O O O Hf Hf O Hf Hf O O Hf Hf O O Hf Hf Hf O O Hf O Hf O O O O O O Hf Hf O O O Hf O Hf O O O O O O O O O O O O Hf O O O Hf Hf Sn Sn Sn O O Sn O Sn Sn O O O O Ga O O Ga O O O O O O", "tags": "11100011000100101010111111001111011110100100110001010000101110011011010122222211221222221121222212211121121121211122221212121121112111112112112111111111111111111111111", "positions_angstrom": [[7.239, 2.805, 10.305], [3.483, 5.522, 9.992], [0.587, 7.739, 11.096], [10.055, 2.446, 8.972], [4.059, 4.326, 6.022], [10.076, 6.903, 7.814], [3.588, 6.024, 11.501], [5.966, 1.726, 12.305], [9.13, 8.247, 5.935], [6.52, 6.773, 7.777], [8.006, 0.011, 5.867], [4.355, 8.864, 10.701], [5.602, 4.932, 5.956], [1.937, 6.441, 5.714], [1.349, 7.202, 9.76], [5.473, 0.71, 6.605], [6.441, 5.445, 11.885], [7.048, 4.171, 8.009], [7.243, 6.79, 12.265], [9.766, 10.467, 7.72], [8.866, 0.505, 10.218], [5.568, 8.19, 9.89], [3.378, 9.573, 9.597], [3.04, 0.65, 9.398], [4.873, 3.479, 9.358], [0.092, 9.158, 10.509], [3.003, 5.303, 5.176], [2.064, 6.485, 7.34], [9.569, 10.08, 11.328], [8.01, 6.152, 17.632], [2.049, 3.489, 9.393], [4.894, 5.491, 12.277], [3.913, 1.186, 6.449], [8.348, 7.585, 11.392], [6.423, 3.903, 9.453], [4.713, 9.946, 11.868], [7.6, 1.556, 14.935], [9.46, 9.825, 6.23], [6.545, 5.3, 10.274], [7.665, 1.368, 8.062], [1.809, 9.397, 5.972], [8.05, 7.722, 9.795], [6.841, 5.403, 6.954], [6.835, 9.361, 7.981], [8.477, 9.087, 12.013], [0.9, 2.482, 9.9], [6.793, 7.977, 8.836], [0.389, 10.054, 5.446], [3.007, 0.001, 5.739], [4.536, 1.074, 11.917], [3.948, 2.685, 5.73], [3.457, 4.212, 9.063], [1.074, 7.456, 8.175], [0.328, 6.162, 5.409], [9.141, 1.09, 8.736], [9.542, 6.713, 6.287], [0.485, 2.826, 11.43], [3.537, 4.511, 7.503], [4.058, 1.407, 10.403], [3.363, 1.694, 12.854], [9.78, 6.815, 11.444], [3.166, 1.264, 7.894], [1.465, 8.93, 7.535], [8.635, 2.199, 12.484], [3.644, 7.644, 11.486], [2.218, 7.992, 5.21], [10.397, 0.415, 12.435], [7.224, 2.659, 11.921], [8.254, 5.712, 6.174], [1.524, 0.983, 9.852], [6.946, 0.243, 7.111], [10.215, 2.012, 12.607], [9.697, 8.898, 22.933], [2.694, 2.401, 21.364], [7.943, 4.805, 23.36], [7.946, 0.991, 21.845], [9.692, 2.403, 21.362], [4.445, 0.991, 21.848], [2.319, 3.02, 19.327], [7.904, 8.877, 19.36], [2.694, 7.648, 21.348], [0.946, 10.043, 23.365], [9.783, 10.552, 18.364], [7.949, 10.047, 23.366], [9.696, 5.121, 21.545], [6.196, 8.9, 22.937], [6.194, 10.375, 21.556], [0.947, 6.236, 21.828], [4.392, 3.567, 19.38], [8.166, 3.689, 19.476], [4.442, 10.046, 23.371], [0.342, 2.453, 14.04], [9.701, 7.649, 21.345], [2.696, 3.654, 22.946], [6.195, 3.657, 22.941], [7.943, 2.361, 23.317], [9.536, 2.061, 19.079], [9.694, 3.655, 22.944], [9.697, 10.375, 21.55], [2.354, 0.828, 15.59], [3.406, 9.347, 19.535], [6.66, 7.314, 18.882], [4.447, 2.359, 23.321], [4.598, 2.483, 15.484], [6.676, 3.092, 15.783], [0.946, 0.99, 21.844], [9.386, 5.19, 18.93], [0.521, 6.503, 19.543], [0.945, 7.6, 23.304], [9.95, 8.659, 19.379], [0.946, 4.799, 23.362], [7.529, 6.058, 15.73], [10.443, 10.005, 15.86], [1.38, 9.33, 19.272], [6.196, 5.122, 21.54], [7.948, 7.606, 23.299], [6.191, 2.402, 21.361], [2.697, 5.119, 21.548], [4.442, 5.203, 18.055], [7.946, 6.24, 21.826], [1.087, 7.112, 15.492], [4.447, 4.803, 23.362], [5.736, 1.251, 17.884], [2.695, 8.897, 22.936], [0.019, 2.029, 16.94], [8.692, 0.636, 16.262], [0.941, 2.356, 23.318], [4.965, 6.288, 19.585], [8.07, 2.219, 17.444], [2.708, 1.845, 17.821], [6.197, 7.652, 21.347], [0.998, 1.37, 19.666], [0.309, 3.708, 19.24], [5.741, 6.847, 16.946], [10.417, 5.136, 17.079], [3.073, 9.757, 17.524], [4.449, 7.606, 23.299], [3.859, 7.375, 14.695], [6.344, 2.752, 19.156], [2.695, 10.374, 21.552], [6.173, 4.828, 15.0], [4.183, 0.572, 19.838], [4.446, 6.238, 21.827], [1.203, 0.342, 17.468], [4.17, 0.876, 16.665], [4.368, 8.256, 16.388], [1.359, 6.422, 17.58], [3.225, 7.108, 17.646], [7.538, 9.767, 16.908], [-0.017, 3.656, 15.712], [7.071, 4.135, 12.56], [2.712, 2.445, 14.518], [2.182, 7.01, 13.846], [7.687, 1.093, 19.726], [5.032, 9.909, 15.66], [2.362, 5.589, 12.481], [2.488, 4.751, 18.128], [6.818, 10.248, 18.537], [6.071, 4.046, 17.576], [1.234, 8.105, 12.541], [10.043, 8.221, 15.743], [5.318, 8.939, 18.668], [8.582, 4.238, 15.449], [8.119, 6.397, 19.898], [8.671, 7.426, 14.928], [1.914, 4.104, 15.257], [-0.187, 7.851, 17.576]]}, "run_times": ["melt and quench of 2 cells with the learned potential PET-MAD, 64 runs (167 atoms): 2,105 to 6,058 s each on 4 vCPUs (AMD EPYC, Intel Xeon).", "r²SCAN relaxation, 128 runs (167 atoms): 113 to 1,350 s each on 16 vCPUs (AMD EPYC, Intel Xeon).", "HSE06 single point, 4 runs (167 atoms): 551 to 1,048 s each on 16 vCPUs (Intel Xeon)."]}